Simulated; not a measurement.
{"material": "amorphous SiO₂/largely crystalline HfO₂ with an oxide layer of 75% Dy and 25% Ca", "family": "dipole layers between amorphous silica and largely crystalline hafnia", "design": {"dopant": "Ca", "codopant": "Dy", "share": 75}, "added_cations_1e14_per_cm2": {"Ca": 1.81, "Dy": 5.44}, "method": "Learned potentials made this structure. NEP89 quenched the two films, and PET-MAD relaxed them, and then, with every mass set to 25 u, melted the middle of the stack at 5000 K, held it at 3200 K for 4.5 ps, cooled it to 1400 K in 9 ps and then to 100 K, and relaxed it. r²SCAN in our DFT code at 500 eV (PAW, Γ point, dipole correction) then relaxed it for up to 12 steps, towards 0.12 eV/Å. Atoms tagged 0 stayed where the potentials put them, and those tagged 2 moved as one body. The undoped stacks' and crystalline oxides' values were calculated beforehand in our DFT code, with the same PAW files. A threshold shift is the vacuum step of a blank, which is the same stack with a layer of HfO₂, less this stack's. The learned potential is poor for open 4f shells, so it melted Y in place of Dy, and only the DFT relaxation tells the two apart. There Dy is trivalent, with its 4f electrons held in the core, so their levels are left out of the gap.", "check_against_measurements": "This method missed its check: for six elements, differences between mean shifts were 0.32 V off, where 0.25 was allowed and predicting no change gives 0.44. That supports a large change's direction, and not its size. The other quantities are unchecked. No measured shift was compared for Ca. Measured with Dy alone, in other stacks: about −0.25 V from a 1 nm cap, of which an unknown share reached the interface (Van Elshocht et al., Journal of Vacuum Science and Technology B 27, 209, 2009).", "limits": "There is no silicon channel, gate metal or fixed charge, and the layer was put at the interface by hand. The potentials have no explicit long-range electrostatics. PET-MAD's energies favour large dipoles more than r²SCAN's do, so it probably exaggerates differences between layers. The slab's free faces can set its gap. The melt's height is fixed by an assumed volume for each oxide, which the added thickness mostly repeats.", "note": "This is one small glass. Its step scatters from glass to glass by 0.6 to 1.2 V, depending on the layer, so only the mean of many is a prediction. A state's shares are as our DFT code divides it among the atoms, and another division would give other shares.", "caution": "Some of these results are doubtful; see the notes after them.", "zero_of_the_shifts": "The blank only adds HfO₂ to HfO₂, which should shift nothing, yet its vacuum step lies 0.26 ± 0.05 V from that of the stack with no layer, for an unknown cause. So the zero of these shifts is unsure by about that much, and those from the blank were mostly more negative than the measured ones.", "threshold_shift_of_all_cells_V": {"mean": -0.595, "standard_error": 0.078, "cells": 128, "mean_from_the_stack_with_no_layer": -0.33}, "r2SCAN": {"vacuum_step_hafnia_less_silica_eV": 1.158, "slab_gap_eV": 2.774, "highest_filled_state_shares": {"O": 0.95, "Si": 0.0, "Hf": 0.05, "Dy": 0.0, "Ca": 0.0}, "lowest_empty_state_shares": {"O": 0.63, "Si": 0.36, "Hf": 0.0, "Dy": 0.01, "Ca": 0.0}, "threshold_shift_V": -2.717, "largest_force_left_eV_per_angstrom": 0.116, "dopants": {"Ca": {"effective_coordination_number": 4.29, "oxygen_bond_angstrom": 2.362, "share_of_its_oxygens_on_Si": 0.6, "share_of_its_oxygens_on_Hf": 0.3}, "Dy": {"effective_coordination_number": 5.22, "oxygen_bond_angstrom": 2.257, "share_of_its_oxygens_on_Si": 0.35, "share_of_its_oxygens_on_Hf": 0.55}}, "Si_O_Si_bridges": 43, "oxygens_on_one_Si": 9, "O_O_bonds": 0}, "structure_from_the_learned_potentials": {"cell_angstrom": [10.5, 10.5, 29.0], "elements": "O O Si O O O O Si Si O O Si O O O Si O O Si Si Si O O Si O O O Si O O Si Si O O O O O Si Si O O O Si Si O O Si O O Si O O O O O O O O O Si O Si Si O O O O Si Si O O Si O Hf O Hf O Hf Hf O O Hf Hf O O O O Hf O O O O O O O Hf O Hf O Hf O Hf O O Hf O O Hf O O O Hf O Hf O O O O O Hf O O O Hf O O O O Hf Hf O Hf Hf Hf O O O Hf O O O O O Hf Dy O O Dy Dy O Dy Ca O O Dy O Ca O O O O Dy O", "tags": "0111010001010011100100100000110011000100101011101110101000011010111101111122111211212222112221121111121221112222222211111211121212211212222112221111111111111111111", "positions_angstrom": [[2.293, 9.936, 7.13], [5.954, 7.372, 12.532], [5.019, 6.053, 12.172], [9.946, 5.422, 14.348], [10.026, 10.475, 7.336], [7.971, 3.983, 13.496], [7.614, 9.796, 6.027], [3.198, 8.731, 6.536], [0.568, 2.601, 8.603], [4.178, 1.162, 12.717], [9.346, 1.275, 5.239], [3.776, 0.055, 11.584], [1.461, 1.271, 8.611], [9.196, 4.045, 5.37], [5.62, 5.553, 10.698], [6.79, 6.04, 9.671], [4.76, 2.259, 18.029], [6.15, 9.936, 8.182], [1.002, 10.329, 8.03], [3.287, 1.735, 14.017], [3.392, 6.002, 7.412], [3.493, 7.612, 7.689], [7.933, 9.17, 12.216], [0.441, 7.893, 5.736], [5.853, 1.203, 6.221], [0.282, 7.858, 7.377], [1.754, 5.787, 7.479], [6.083, 5.442, 6.678], [8.415, 6.563, 12.481], [7.589, 0.251, 10.086], [0.398, 6.431, 8.188], [9.341, 2.633, 6.159], [9.815, 4.483, 11.777], [4.911, 0.233, 10.418], [2.081, 8.043, 5.464], [0.166, 2.857, 7.061], [4.703, 9.292, 6.054], [3.278, 3.795, 9.523], [6.062, 10.117, 6.566], [10.09, 9.16, 5.154], [8.053, 5.01, 9.806], [6.029, 2.026, 8.681], [2.708, 7.89, 12.641], [9.2, 10.286, 5.93], [0.851, 9.398, 9.364], [1.748, 3.604, 9.165], [0.989, 9.73, 10.942], [9.614, 5.577, 7.592], [10.073, 0.001, 11.4], [9.6, 4.692, 10.168], [9.882, 3.154, 9.581], [6.267, 6.156, 8.121], [3.77, 9.129, 12.32], [4.55, 5.86, 6.211], [2.217, 0.307, 11.132], [10.116, 6.56, 5.224], [7.469, 5.895, 5.904], [5.995, 3.833, 6.682], [8.076, 2.392, 7.139], [6.145, 0.517, 9.386], [3.49, 6.598, 11.953], [9.087, 5.544, 6.015], [8.383, 0.068, 11.491], [3.85, 4.76, 8.382], [1.36, 8.382, 11.751], [2.3, 7.577, 14.132], [7.311, 7.479, 10.255], [9.024, 5.188, 13.1], [6.465, 2.39, 7.164], [6.427, 9.612, 16.471], [0.143, 5.946, 9.73], [7.402, 7.667, 11.889], [8.073, 7.744, 18.203], [8.223, 0.905, 19.631], [4.671, 0.582, 21.836], [8.163, 1.844, 23.415], [8.052, 1.376, 12.339], [1.159, 6.17, 19.741], [2.892, 3.522, 18.474], [6.409, 2.995, 23.844], [4.576, 4.848, 18.116], [6.29, 8.72, 18.323], [9.909, 4.429, 22.312], [9.895, 2.027, 19.922], [4.67, 5.832, 21.83], [9.916, 0.553, 23.789], [1.159, 0.587, 21.831], [4.665, 7.091, 23.412], [8.123, 2.381, 17.973], [6.359, 3.959, 16.374], [9.918, 8.244, 23.842], [8.166, 8.56, 22.029], [4.668, 8.558, 22.023], [6.453, 9.971, 19.964], [6.335, 7.245, 19.918], [4.664, 1.844, 23.415], [8.201, 4.863, 18.287], [4.64, 6.14, 19.707], [9.927, 9.971, 20.141], [6.443, 3.581, 18.449], [8.61, 10.332, 17.965], [1.16, 1.844, 23.414], [2.775, 3.624, 16.418], [1.16, 3.311, 22.022], [1.162, 7.095, 23.409], [4.436, 10.153, 18.138], [4.495, 2.704, 14.561], [9.931, 3.578, 18.54], [6.419, 0.554, 23.786], [4.662, 3.306, 22.02], [2.912, 5.802, 23.774], [9.916, 9.681, 22.315], [8.158, 5.837, 21.832], [2.911, 4.425, 22.31], [8.16, 3.31, 22.024], [1.154, 5.835, 21.829], [6.337, 4.733, 20.144], [2.98, 4.735, 20.194], [2.902, 7.288, 20.006], [9.973, 8.746, 18.264], [1.295, 7.488, 17.966], [2.913, 8.242, 23.84], [2.956, 1.988, 19.91], [4.684, 0.93, 19.719], [1.193, 4.753, 18.385], [6.413, 5.802, 23.788], [9.956, 7.283, 19.785], [6.413, 8.244, 23.845], [2.877, 8.724, 18.573], [6.418, 9.677, 22.318], [8.171, 0.586, 21.833], [1.151, 0.838, 19.722], [8.149, 6.262, 19.712], [6.411, 4.429, 22.314], [6.892, 1.518, 14.972], [9.91, 2.996, 23.842], [2.913, 0.552, 23.782], [8.164, 7.092, 23.416], [2.912, 2.993, 23.84], [5.157, 4.934, 13.322], [2.9, 9.954, 20.208], [1.165, 8.561, 22.018], [9.909, 5.803, 23.784], [2.916, 9.677, 22.315], [4.5, 4.638, 15.644], [6.456, 2.009, 19.881], [4.014, 3.174, 10.697], [8.416, 10.276, 15.755], [6.24, 2.626, 13.148], [1.828, 2.314, 13.71], [5.113, 0.897, 16.258], [10.201, 2.188, 12.845], [9.729, 1.462, 14.986], [9.909, 4.796, 20.228], [8.327, 3.253, 15.672], [1.188, 2.211, 18.172], [0.623, 6.975, 15.495], [1.242, 10.023, 18.18], [9.847, 8.696, 16.212], [4.581, 7.593, 18.074], [10.198, 3.631, 16.548], [1.136, 2.094, 15.971], [3.127, 0.693, 15.256]]}, "structure_after_r2SCAN": {"cell_angstrom": [10.5, 10.5, 29.0], "elements": "O O Si O O O O Si Si O O Si O O O Si O O Si Si Si O O Si O O O Si O O Si Si O O O O O Si Si O O O Si Si O O Si O O Si O O O O O O O O O Si O Si Si O O O O Si Si O O Si O Hf O Hf O Hf Hf O O Hf Hf O O O O Hf O O O O O O O Hf O Hf O Hf O Hf O O Hf O O Hf O O O Hf O Hf O O O O O Hf O O O Hf O O O O Hf Hf O Hf Hf Hf O O O Hf O O O O O Hf Dy O O Dy Dy O Dy Ca O O Dy O Ca O O O O Dy O", "tags": "0111010001010011100100100000110011000100101011101110101000011010111101111122111211212222112221121111121221112222222211111211121212211212222112221111111111111111111", "positions_angstrom": [[2.293, 9.936, 7.13], [6.066, 7.702, 12.321], [5.087, 6.405, 12.038], [9.885, 5.877, 14.251], [10.026, 10.475, 7.336], [7.957, 4.431, 13.266], [7.614, 9.796, 6.027], [3.198, 8.731, 6.536], [0.568, 2.601, 8.603], [4.234, 1.4, 12.696], [9.346, 1.275, 5.239], [3.874, 0.213, 11.656], [1.461, 1.271, 8.611], [9.196, 4.045, 5.37], [5.661, 5.77, 10.626], [6.863, 6.174, 9.629], [4.847, 3.154, 17.794], [6.15, 9.936, 8.182], [1.002, 10.329, 8.03], [3.339, 2.148, 13.909], [3.392, 6.002, 7.412], [3.493, 7.612, 7.689], [8.045, 9.427, 12.035], [0.441, 7.893, 5.736], [5.853, 1.203, 6.221], [0.282, 7.858, 7.377], [1.754, 5.787, 7.479], [6.083, 5.442, 6.678], [8.584, 6.869, 12.166], [7.733, 0.408, 9.93], [0.398, 6.431, 8.188], [9.341, 2.633, 6.159], [9.937, 4.68, 11.753], [5.06, 0.258, 10.504], [2.081, 8.043, 5.464], [0.166, 2.857, 7.061], [4.703, 9.292, 6.054], [3.302, 3.821, 9.556], [6.062, 10.117, 6.566], [10.09, 9.16, 5.154], [8.091, 5.105, 9.815], [6.029, 2.026, 8.681], [2.763, 8.076, 12.696], [9.2, 10.286, 5.93], [0.906, 9.422, 9.384], [1.786, 3.571, 9.179], [1.084, 9.889, 10.94], [9.614, 5.577, 7.592], [10.197, 0.253, 11.294], [9.638, 4.773, 10.163], [9.909, 3.228, 9.58], [6.267, 6.156, 8.121], [3.797, 9.356, 12.505], [4.55, 5.86, 6.211], [2.36, 0.414, 11.048], [10.116, 6.56, 5.224], [7.469, 5.895, 5.904], [5.995, 3.833, 6.682], [8.076, 2.392, 7.139], [6.21, 0.535, 9.388], [3.557, 6.922, 11.809], [9.087, 5.544, 6.015], [8.506, 0.335, 11.366], [3.85, 4.76, 8.382], [1.394, 8.607, 11.868], [2.459, 7.585, 14.162], [7.386, 7.663, 10.044], [9.09, 5.55, 12.95], [6.465, 2.39, 7.164], [6.495, 10.37, 16.248], [0.183, 6.013, 9.721], [7.514, 7.949, 11.667], [8.167, 8.685, 17.988], [8.332, 1.814, 19.352], [4.774, 1.566, 21.569], [8.266, 2.828, 23.148], [8.147, 1.64, 12.189], [1.266, 7.093, 19.465], [2.974, 4.419, 18.224], [6.512, 3.979, 23.577], [4.649, 5.738, 17.798], [6.356, 9.604, 18.139], [10.012, 5.414, 22.046], [9.964, 2.963, 19.688], [4.773, 6.816, 21.564], [10.019, 1.537, 23.522], [1.262, 1.571, 21.564], [4.768, 8.075, 23.145], [8.217, 3.282, 17.747], [6.425, 4.633, 16.088], [10.021, 9.229, 23.575], [8.269, 9.544, 21.762], [4.77, 9.543, 21.756], [6.598, 10.919, 19.721], [6.412, 8.162, 19.671], [4.766, 2.828, 23.148], [8.302, 5.787, 17.983], [4.717, 7.051, 19.421], [10.043, 10.914, 19.858], [6.536, 4.482, 18.184], [8.783, 11.256, 17.626], [1.263, 2.829, 23.147], [2.826, 4.257, 16.166], [1.262, 4.295, 21.755], [1.265, 8.079, 23.142], [4.591, 11.042, 17.959], [4.523, 3.194, 14.339], [10.023, 4.48, 18.288], [6.522, 1.538, 23.52], [4.765, 4.29, 21.753], [3.015, 6.786, 23.507], [10.018, 10.666, 22.048], [8.261, 6.821, 21.565], [3.014, 5.409, 22.043], [8.263, 4.294, 21.757], [1.257, 6.819, 21.562], [6.426, 5.677, 19.851], [3.037, 5.688, 19.896], [3.001, 8.236, 19.763], [10.097, 9.636, 17.995], [1.408, 8.429, 17.748], [3.016, 9.226, 23.573], [3.078, 2.939, 19.678], [4.799, 1.883, 19.491], [1.273, 5.75, 17.983], [6.516, 6.786, 23.521], [10.059, 8.213, 19.518], [6.516, 9.228, 23.578], [2.979, 9.654, 18.324], [6.521, 10.661, 22.051], [8.274, 1.571, 21.566], [1.242, 1.756, 19.489], [8.246, 7.182, 19.437], [6.514, 5.413, 22.048], [7.001, 2.155, 14.767], [10.013, 3.98, 23.575], [3.016, 1.537, 23.515], [8.267, 8.076, 23.149], [3.015, 3.978, 23.573], [5.238, 5.338, 13.2], [2.958, 10.907, 19.934], [1.268, 9.546, 21.751], [10.012, 6.787, 23.517], [3.019, 10.662, 22.048], [4.525, 5.265, 15.377], [6.564, 2.955, 19.63], [4.112, 3.311, 10.734], [8.485, 10.876, 15.494], [6.28, 3.068, 12.98], [1.888, 2.686, 13.536], [5.233, 1.693, 16.103], [10.308, 2.469, 12.742], [9.816, 2.069, 14.843], [10.039, 5.741, 19.939], [8.426, 3.892, 15.471], [1.274, 3.179, 18.044], [0.674, 7.264, 15.63], [1.348, 11.022, 17.834], [9.958, 9.315, 15.98], [4.648, 8.493, 17.838], [10.329, 4.301, 16.311], [1.213, 2.629, 15.916], [3.202, 1.249, 15.251]]}, "notes_on_the_results": {"known_limit": "Where our DFT code holds a lanthanide's 4f shell in the core, it uses pslibrary's PAW files with an added f projector. That projector was set by agreement with VASP, so a repeat in VASP isn't wholly independent. "}, "run_times": ["melt and quench of 2 cells with the learned potential PET-MAD, 64 runs (163 atoms): 2,611 to 8,496 s each on 4 vCPUs (AMD EPYC, Intel Xeon).", "r²SCAN relaxation in our DFT code, 128 runs (163 atoms): 133 to 1,072 s each on 16 vCPUs (AMD EPYC, Intel Xeon).", "HSE06 single point in our DFT code, 4 runs (163 atoms): 507 to 1,267 s each on 16 vCPUs (AMD EPYC, Intel Xeon)."]}